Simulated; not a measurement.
{"formula": "ZnSb2O3Cl2", "space_group": "Pnma", "property": "Mössbauer parameters", "of": {"nucleus": "121Sb"}, "method": {"name": "r²SCAN+rVV10", "program": "dft", "known_error": "In our tests its isomer shifts missed 16 measured ones by 0.5 mm/s on average, and its quadrupole couplings missed 83 measured ones of various elements, three of them Sb's, by 10% in the median."}, "notes": ["The parameters are for atoms at rest. Velocities are for the γ ray of 37.13 keV. The coupling is eQVzz, for the ground level's tabulated quadrupole moment Q of −543 mb (Stone, IAEA, INDC(NDS)-0833, 2021). A site's number counts its element's sites in the structure's order.", "The isomer shift is against InSb, from the density at the nucleus by a straight line that is fitted to the measured shifts of 16 sites. In our tests that line put InSb itself at +0.47 mm/s, and not at zero. How well it ranks similar crystals hasn't been tested.", "Spin–orbit coupling is left out, which can move the gradients at and beside Sb. In our tests it moved some heavy elements' by next to nothing, and Bi's in Bi₂Se₃ by over half.", "The remaining notes are on the crystal's structure and ground state.", "The gap in r²SCAN+rVV10 is typically 20 to 30% too narrow, by our tests."], "values": {"sites": {"Sb1": {"isomer_shift_mm_per_s": -4.4, "quadrupole_coupling_mm_per_s": 16.31, "Vzz_1e21_V_per_m2": -37.2, "asymmetry": 0.36, "Vzz_axis": "at 48° to its shortest bond (to O)"}, "Sb2": {"isomer_shift_mm_per_s": -3.7, "quadrupole_coupling_mm_per_s": 16.64, "Vzz_1e21_V_per_m2": -38.0, "asymmetry": 0.14, "Vzz_axis": "at 44° to its shortest bond (to O)"}}, "mean_isomer_shift_mm_per_s": -4.05}, "structure": {"cell": {"a": 16.98, "b": 5.546, "c": 6.44}, "sites": [["Zn", "4c", 0.0902, 0.25, 0.0206], ["Sb", "4c", 0.2428, 0.25, 0.7542], ["Sb", "4c", 0.3854, 0.25, 0.1807], ["O", "4c", 0.2836, 0.25, 0.0373], ["O", "8d", 0.1591, 0.0167, 0.8542], ["Cl", "4c", 0.1222, 0.25, 0.3584], ["Cl", "4c", 0.4713, 0.25, 0.6328]], "relaxed_in": "r²SCAN+rVV10", "starting_structure": "a measured one from the Crystallography Open Database"}, "ground_state": {"method": "r²SCAN+rVV10", "program": "dft", "energy_above_hull_meV_per_atom": 0, "magnetic_order": "none"}, "notes_on_the_results": {"notes": ["By Löwdin's projections, Sb1's valence shell holds 1.75 s and 1.84 p electrons, of which the p orbital along the axis of Vzz holds 0.81 electrons, and the two across it 0.51 each on average; Sb2's valence shell holds 1.72 s and 1.87 p electrons, of which the p orbital along the axis of Vzz holds 0.84 electrons, and the two across it 0.51 each on average. These counts move charge from anions to cations, so they compare only between sites with like neighbours, and to about 0.03 electron. In our tests such counts followed large changes of a gradient, but not always those of about 10%. In a few test crystals an s electron was worth about −19 mm/s of shift, and a p electron +1."]}, "run_times": {"this_property": ["r²SCAN+rVV10 single point with electric field gradients (32 atoms, 72 k-points): 22 s on 16 vCPUs (AMD EPYC).", "r²SCAN+rVV10 single point (32 atoms, 72 k-points): 40 s on 16 vCPUs (AMD EPYC).", "Together these used 17 vCPU-minutes."]}}